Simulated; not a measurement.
{"formula": "LaScCu2As4", "space_group": "P4mm", "property": "relaxed structure and formation energy", "method": {"name": "r²SCAN", "program": "dft", "known_error": "On compounds other than oxides and halides in our tests, it missed measured formation enthalpies by 0.06 eV per atom and volumes by 1.6% on average. Its competing phases and elements may have used any of our builds. Put on one zero, their energies agreed within 0.13 meV per atom in nine of ten, but about one magnetic run in fifty ended in another state."}, "notes": ["A learned potential took the relaxation's first steps, and DFT finished it. No distortion of lower symmetry was looked for, except any that an order of spins or orbitals brings, so the crystal may be unstable against one.", "The hull is built from a list of measured and predicted phases of these elements, in the same method. Most of those were relaxed by a learned potential and then loosely by DFT, which in a few left the potential's cell as it was.", "In our tests the cohesive energies of 22 transition metals missed by 0.4 eV per atom on average, and a compound carries its elements' errors in proportion.", "The states at the Fermi level are averaged over about 0.1 eV.", "A label such as As1 counts that element's sites, in the structure's order.", "Our list of phases has no other structure of this formula, so none was compared."], "values": {"formation_energy_eV_per_atom": -0.865, "energy_above_hull_meV_per_atom": 35, "cohesive_energy_eV_per_atom": 4.27, "band_gap_eV": 0.0, "states_at_fermi_level_per_eV_per_atom": 0.23, "unenhanced_sommerfeld_coefficient_mJ_per_K2_per_mol_of_atoms": 0.55, "density_g_per_cm3": 6.72, "volume_Å3_per_atom": 18.86, "magnetic_order": "none", "dimensions_of_bonding": 3, "is_polar": true, "nearest_neighbours_Å": {"Cu–As": 2.48, "As–As": 2.75, "Sc–As": 2.9, "La–As": 3.03}, "neighbours": {"La": "8 As (4 at 3.03 and 4 at 3.19 Å), 4 Cu at 3.42 Å and 4 La at 3.89 Å", "Sc": "8 As (4 at 2.90 and 4 at 2.92 Å) and 4 Cu at 3.14 Å", "Cu": "4 As at 2.48 Å, 4 Cu at 2.75 Å, 2 Sc at 3.14 Å and 2 La at 3.42 Å [CuAs₄ tetrahedron, angles 103 to 113°]", "As1": "4 Cu at 2.48 Å and 4 Sc at 2.90 Å", "As2": "4 Cu at 2.48 Å and 4 La at 3.03 Å", "As3": "4 As at 2.75 Å, 2 Sc at 2.92 Å and 2 La at 3.19 Å"}, "shortest_distances_of_other_pairs_Å": {"Sc–Sc": 3.89}, "lowest_mixture_of_other_formulas": [{"formula": "LaCu2As2", "space_group": "Pnma", "share_of_atoms": 0.562, "formation_energy_eV_per_atom": -0.802, "structure_is_by_analogy": true}, {"formula": "ScAs", "space_group": "Fm-3m", "share_of_atoms": 0.25, "formation_energy_eV_per_atom": -1.593, "structure_is_from": "the Materials Project"}, {"formula": "CuAs10", "space_group": "P-1", "share_of_atoms": 0.138, "formation_energy_eV_per_atom": -0.011, "structure_is_by_analogy": true}, {"formula": "LaCuAs2", "space_group": "Fmm2", "share_of_atoms": 0.05, "formation_energy_eV_per_atom": -0.994, "structure_is_by_analogy": true}], "energy_above_that_mixture_meV_per_atom": 35}, "structure": {"cell": {"a": 3.887, "c": 9.988}, "sites": [["La", "1a", 0, 0, 0], ["Sc", "1b", 0.5, 0.5, 0.4712], ["Cu", "2c", 0.5, 0, 0.7181], ["As", "1a", 0, 0, 0.5639], ["As", "1b", 0.5, 0.5, 0.8718], ["As", "2c", 0.5, 0, 0.2534]], "relaxed_in": "r²SCAN", "before_relaxation": {"source": "a calculated one from the Open Quantum Materials Database", "space_group": "P4mm", "cell": {"a": 3.917, "c": 9.937}, "sites": [["La", "1a", 0, 0, 0], ["Sc", "1b", 0.5, 0.5, 0.4729], ["Cu", "2c", 0.5, 0, 0.7197], ["As", "1a", 0, 0, 0.5614], ["As", "1b", 0.5, 0.5, 0.8763], ["As", "2c", 0.5, 0, 0.2539]]}}, "notes_on_the_results": {"notes": ["Through its 8 As, La shares faces with 4 La, edges with 4 Sc and 4 Cu, and corners with 4 La and 8 Cu. Through its 8 As, Sc shares faces with 4 Sc, edges with 4 La and 4 Cu, and corners with 4 Sc and 8 Cu. Through its 4 As, Cu shares edges with 2 La, 2 Sc and 4 Cu, and corners with 4 La, 4 Sc and 4 Cu (Cu–As–Cu 103°).", "The formation energy is relative to double hcp La, hcp Sc (ferromagnetic in r²SCAN, unlike the real metal; the moments lower that metal by about 40 meV per Sc atom), fcc Cu and black As (not its usual form).", "No lower state came from starting with parallel spins.", "Its electrons could fill whole bands, but these overlap the next by at least 0.87 eV."]}, "run_times": {"relaxation_and_ground_state": ["The learned potential PET-MAD, first guess at the structure, which DFT may not use (8 atoms): 10 s on 4 vCPUs (AMD EPYC).", "r²SCAN single point, 5 runs (8 atoms): from 12 s (256 k-points, light settings) to 22 s (588 k-points) on 4 vCPUs (AMD EPYC), summing to 90 s.", "r²SCAN relaxation (8 atoms, 256 k-points, 5 steps): 24 s on 4 vCPUs (AMD EPYC).", "r²SCAN single point with band energies (8 atoms, 294 k-points, bands at 156 k-points): 37 s on 4 vCPUs (AMD EPYC).", "Together these used 11 vCPU-minutes."]}}